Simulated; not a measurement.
{"formula": "Fe5Ir", "space_group": "P4/mmm", "property": "optical response and colour of a metal", "method": {"name": "r²SCAN", "program": "dft", "known_error": "In our tests on 21 metals, its reflectance near 633 nm missed the measured one by 4 percentage points in the median, but by 19 to 28 in copper, TiN and AuAl₂, and in an earlier test by 38 in VN."}, "notes": ["The spectrum is that of independent particles, without local fields or spin–orbit coupling. The free electrons' damping isn't calculated, but taken as 0.1 eV. The transitions between bands are smeared by 0.1 eV, and their lifetimes, which would smooth peaks and dips, are left out.", "A reflectance is a flat surface's at normal incidence, and the colour is that of its mirror reflection in daylight. They and ε are means over polarisations. The film is free-standing and has that mean ε, and the sunlight is AM1.5G. The sphere is far smaller than the wavelength, and a value for a range is a mean over photon energy. The dip is the lowest clear local minimum from 390 to 750 nm, and its place is only rough.", "These are the figures of the magnetic order that is given, and can change much with that order. The plasma energy and colour can be far off if the moments are false.", "The lowest plasmon is taken as the first energy at which ε₁ rises through zero with an ε₂ under 2, or under 5 if that zero is sharp. The strongest peak of energy loss can lie far higher. Over 8 eV ε₁ often grazes zero, so the plasmon can be many eV wide, and another zero could have counted. Its energy hasn't been tested against measurement.", "The remaining notes are on the crystal's structure and ground state.", "r²SCAN puts the magnetic metals Cr, Fe and Co too low in energy beside many of their compounds, so one that has been made can seem unstable, most of all where that element is among its competing phases.", "The magnetic orders were compared without spin–orbit coupling, which is strong on Ir, and can change which is lowest.", "r²SCAN can give a metal moments that are too large, or that the real one lacks, and can choose the wrong order."], "caution": "The crystal's structure or ground state is in some doubt; see the notes after the results.", "values": {"unscreened_plasma_energy_of_free_electrons_eV": 5.35, "least_unscreened_plasma_energy_over_polarisations_eV": 5.05, "polarisation_of_plasmon_and_onset": "none, as they are those of the mean ε", "lowest_plasmon_eV": 14.74, "interband_onset_eV": null, "reflectance_percent": {"450 nm": 51, "550 nm": 52, "633 nm": 53, "650 nm": 54}, "permittivity_at_633_nm": {"ε1": 1.0, "ε2": 20}, "dip_in_reflectance": {"wavelength_nm": 460, "reflectance_percent": 51}, "interband_ε2": {"0.5 eV": 53, "0.75 eV": 45, "1 eV": 35, "1.25 eV": 24, "1.5 eV": 21, "2 eV": 20, "3 eV": 19, "5 eV": 6.8}, "colour_CIELAB": {"L*": 77, "a*": 1, "b*": 1, "C*": 1}, "sunlight_absorbed_by_an_opaque_piece_percent": 40, "daylight_through_a_10_nm_film_percent": 23, "width_of_hyperbolic_range_eV": 0.0, "absorption_of_a_small_sphere_in_water_um2_per_um3": {"400 to 700 nm": 13, "700 to 1350 nm": 5.6}, "mean_interband_ε2_from_800_to_2500_nm": 34}, "structure": {"cell": {"a": 2.912, "c": 8.742}, "sites": [["Fe", "1a", 0, 0, 0], ["Fe", "2g", 0, 0, 0.3225], ["Fe", "2h", 0.5, 0.5, 0.1606], ["Ir", "1d", 0.5, 0.5, 0.5]], "relaxed_in": "r²SCAN", "starting_structure": "a calculated one from the Alexandria database"}, "ground_state": {"method": "r²SCAN", "program": "dft", "energy_above_hull_meV_per_atom": 22, "magnetic_order": "ferromagnetic"}, "notes_on_the_results": {"notes": ["The DFT code found the electrons' ground state again for the spectrum, with its own PAW datasets, at the structure that an earlier build had relaxed. The spectrum's ε₁ includes, at each photon energy, the part from the empty bands above those that are summed, and from the atoms' cores where their datasets allow that.", "The free electrons' plasma energy is 5.35 eV (5.5 across c and 5.0 along c). The mean ε₁ first rises through zero at 1.71 eV, but with an ε₂ of 21 that is too damped to count as a plasmon. The lowest zero that is sharp, or has little loss, is the plasmon at 14.74 eV.", "The mean ε₂ of the transitions between bands is already over 1 at 0.3 eV, the lowest energy that is looked at, so no onset is given. A clear window, in which it stays under 1 just above the plasmon, is looked for only where the plasmon lies under 5 eV.", "At 633 nm, by axis, ε is 2.0 + 21i across c and −0.92 + 19i along c.", "The absorption of a small sphere of it in water has no strong, clear peak between 0.5 and 5 eV, but rises to 76 μm² per μm³ by 5 eV. The sphere's plasmon needs ε₁ near −3.5 and a small ε₂.", "From 3.03 eV to 3.50 eV, ε₁ is negative for one polarisation and positive for another, and that is the widest of several such stretches. But to count as hyperbolic it has to be larger in size than ε₂ in both, and no such range is 0.05 eV wide. Within that stretch it comes nearest at 3.32 eV, where ε is −2.1 + 19i across c and 1.6 + 17i along c.", "ε₁ only grazes zero at the plasmon of 14.74 eV, so a small change in ε₁ would remove that crossing. From 14.64 eV, where it turns negative, up to the plasmon, it stays within 0.01 of zero.", "The remaining notes are on the crystal's structure and ground state.", "Another structure of this formula, one from Alexandria in space group Cmmm, lies 20 meV per atom below the crystal."]}, "run_times": {"this_property": ["r²SCAN single point with independent-particle optics (6 atoms, 1,152 k-points, 55 empty bands, k·p interpolation between the k-points, spin-polarised): 1.7 min on 16 vCPUs (Intel Xeon)."]}}